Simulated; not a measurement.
{"formula": "NiCuSi", "space_group": "P2_1/m", "property": "orbital make-up of the electronic states", "method": {"name": "r²SCAN, with Löwdin's projections of the states", "program": "our DFT code", "known_error": "In our tests on 61 crystals, our DFT code and VASP agreed within 0.05 eV on a centre and 1 point on a share nine times in ten, but another choice of orbitals often changes a share by 10 to 60% of itself, and typically moves a centre by 0.1 eV, or by 0.3 for an early metal's d and 0.7 for a metal's p."}, "notes": ["Our DFT code projects the states on free atoms' orbitals, made orthogonal by Löwdin's method, and our own script averages over energy, so counts and shares are approximate.", "A shell's centre is the mean energy of the middle 80% of its filled states, over all its element's atoms, and its marks are the means around their 10% and 90% points. Its count includes its share of the bonds, so a formally empty shell has one too.", "Energies are from the Fermi level, and states are counted down to −12 eV, or −17 for Si 3p. A shell may have gaps between its marks, so its centre is a mean and needn't be a level. Weight in a distant band can pull a mark far out, and the centre too.", "Densities of states are of both spins, and are converged to about 5%, except beside narrow peaks and in dips. Those at the Fermi level are averaged over about 0.1 eV, so beside a steep edge they take in its tail.", "The rest of the states lies in shells that aren't named, such as most elements' outer s, or in no orbital, as between the atoms. Most metals' empty p shells aren't projected on, so their neighbours' counts and shares take in part of that weight."], "values": {"filled_shells": {"Ni 3d": {"electrons_per_atom": 8.9, "centre_eV": -2.65, "lower_mark_eV": -4.8, "upper_mark_eV": -1.3}, "Cu 3d": {"electrons_per_atom": 9.7, "centre_eV": -3.85, "lower_mark_eV": -5.2, "upper_mark_eV": -2.5}, "Si 3p": {"electrons_per_atom": 3.1, "centre_eV": -4.59, "lower_mark_eV": -7.7, "upper_mark_eV": -1.1}}, "states_at_the_fermi_level_per_eV_per_atom": 0.37, "mean_states_per_eV_per_atom_in_ranges_from_the_fermi_level": {"−1.5 to 0 eV": 0.45, "−0.3 to 0 eV": 0.36, "0 to 0.3 eV": 0.37, "0 to 1.5 eV": 0.37}, "shares_at_the_fermi_level_percent": {"Ni 3d": 38, "Si 3p": 34, "Cu 3d": 11, "the rest": 17}, "states_at_the_fermi_level_per_eV_per_atom_of_its_element": {"Ni 3d": 0.42, "Cu 3d": 0.12, "Si 3p": 0.37}}, "structure": {"cell": {"a": 3.666, "b": 3.521, "c": 5.543, "beta": 100.43}, "sites": [["Ni", "2e", 0.2478, 0.25, 0.0007], ["Cu", "2e", 0.6585, 0.25, 0.6603], ["Si", "2e", 0.8211, 0.25, 0.2707]], "relaxed_in": "r²SCAN", "starting_structure": "a calculated one from the Alexandria database"}, "ground_state": {"method": "r²SCAN", "program": "our DFT code", "energy_above_hull_meV_per_atom": 98, "magnetic_order": "none"}, "notes_on_the_results": {"notes": ["Within 1.5 eV of the Fermi level the density of states, per eV and atom and averaged over about 0.1 eV, is highest (1.10) at the lower end of that range. Within 1.5 eV of the Fermi level it is lowest (0.25) at the upper end of that range."]}, "run_times": {"this_property": ["Our DFT code, r²SCAN single point with density of states (6 atoms, 700 k-points, 4,104-point k-mesh for the density of states): 20 s on 16 vCPUs (Intel Xeon)."]}}